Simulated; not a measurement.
{"material": "amorphous SiO₂/largely crystalline HfO₂ with an oxide layer of 50% B and 50% Ra", "family": "dipole layers between amorphous silica and largely crystalline hafnia", "design": {"dopant": "Ra", "codopant": "B", "share": 50}, "added_cations_1e14_per_cm2": {"B": 3.63, "Ra": 3.63}, "method": "Learned potentials made this structure. NEP89 quenched the two films, and PET-MAD relaxed them, and then, with every mass set to 25 u, melted the middle of the stack at 5000 K, held it at 3200 K for 4.5 ps, cooled it to 1400 K in 9 ps and then to 100 K, and relaxed it. r²SCAN at 500 eV (PAW, Γ point, dipole correction) then relaxed it for up to 12 steps, towards 0.12 eV/Å. Atoms tagged 0 stayed where the potentials put them, and those tagged 2 moved as one body. The undoped stacks' and crystalline oxides' values were calculated beforehand in the DFT code, with the same PAW files. A threshold shift is the vacuum step of a blank, which is the same stack with a layer of HfO₂, less this stack's.", "check_against_measurements": "This method missed its check: for six elements, differences between mean shifts were 0.32 V off, where 0.25 was allowed and predicting no change gives 0.44. That supports a large change's direction, and not its size. The other quantities are unchecked. No measured shift was compared for B. No measured shift was compared for Ra.", "limits": "There is no silicon channel, gate metal or fixed charge, and the layer was put at the interface by hand. The potentials have no explicit long-range electrostatics. PET-MAD's energies favour large dipoles more than r²SCAN's do, so it probably exaggerates differences between layers. The slab's free faces can set its gap. The melt's height is fixed by an assumed volume for each oxide, which the added thickness mostly repeats.", "note": "This is one small glass. Its step scatters from glass to glass by 0.6 to 1.2 V, depending on the layer, so only the mean of many is a prediction. A state's shares are as the DFT code divides it among the atoms, and another division would give other shares.", "zero_of_the_shifts": "The blank only adds HfO₂ to HfO₂, which should shift nothing, yet its vacuum step lies 0.26 ± 0.05 V from that of the stack with no layer, for an unknown cause. So the zero of these shifts is unsure by about that much, and those from the blank were mostly more negative than the measured ones.", "threshold_shift_of_all_cells_V": {"mean": -0.933, "standard_error": 0.08, "cells": 128, "mean_from_the_stack_with_no_layer": -0.669}, "r2SCAN": {"vacuum_step_hafnia_less_silica_eV": -1.549, "slab_gap_eV": 3.409, "highest_filled_state_shares": {"O": 0.94, "Si": 0.04, "Hf": 0.0, "Ra": 0.01, "B": 0.0}, "lowest_empty_state_shares": {"O": 0.46, "Si": 0.0, "Hf": 0.52, "Ra": 0.01, "B": 0.0}, "threshold_shift_V": -0.347, "largest_force_left_eV_per_angstrom": 0.108, "dopants": {"B": {"effective_coordination_number": 2.93, "oxygen_bond_angstrom": 1.369, "share_of_its_oxygens_on_Si": 0.27, "share_of_its_oxygens_on_Hf": 0.55}, "Ra": {"effective_coordination_number": 6.84, "oxygen_bond_angstrom": 2.84, "share_of_its_oxygens_on_Si": 0.16, "share_of_its_oxygens_on_Hf": 0.76}}, "Si_O_Si_bridges": 45, "oxygens_on_one_Si": 6, "O_O_bonds": 0}, "structure_from_the_learned_potentials": {"cell_angstrom": [10.5, 10.5, 29.0], "elements": "O O O O Si Si O Si Si Si Si O O Si O O O O Si O O O Si O O O Si Si O Si Si Si Si O O O O Si O O O Si O Si O O O O Si O O O O O O Si Si O Si O O O O O Si O O O O Si O O Hf O O O O O O O O O O O O O O Hf O Hf O Hf O O Hf O O O O O Hf Hf O Hf O O O O O Hf O Hf Hf Hf O Hf O Hf O Hf O O O O O O Hf Hf Hf O Hf O O O Hf Hf Hf O O O O Hf Hf O Ra O Ra Ra B O O B B O O O Ra O O O B O", "tags": "111001101011111101001001001001000101011101111011100000110100111010100101112111121122211222112212121121212222222112221212121211122212112121121112111111111111111111", "positions_angstrom": [[1.37, 3.594, 10.78], [8.464, 8.997, 11.89], [0.247, 5.043, 12.637], [1.158, 9.436, 7.098], [10.282, 9.322, 7.904], [6.759, 5.522, 12.39], [2.478, 0.604, 12.822], [3.871, 9.848, 6.412], [0.433, 3.493, 12.125], [7.702, 5.45, 6.363], [3.855, 0.227, 9.287], [4.119, 7.002, 10.629], [1.122, 6.181, 10.394], [8.17, 8.022, 13.227], [2.476, 8.844, 11.39], [9.556, 2.707, 11.899], [6.388, 6.367, 6.164], [0.32, 10.329, 11.665], [8.786, 3.986, 8.757], [4.925, 8.612, 6.242], [10.256, 4.5, 8.996], [4.45, 1.598, 8.734], [5.206, 7.167, 6.925], [7.284, 1.436, 11.22], [5.641, 7.363, 8.49], [8.546, 9.056, 5.324], [3.403, 7.633, 11.903], [4.771, 2.083, 7.22], [7.656, 3.997, 5.629], [1.174, 4.766, 9.646], [1.164, 9.407, 5.486], [3.706, 4.853, 7.82], [9.131, 0.048, 5.727], [4.794, 4.962, 9.033], [3.899, 6.18, 6.885], [7.961, 3.558, 10.011], [9.299, 10.493, 7.357], [7.996, 2.885, 11.456], [5.897, 10.288, 12.629], [4.271, 8.209, 13.102], [9.624, 7.906, 7.443], [9.934, 9.048, 11.174], [2.36, 6.574, 12.634], [5.824, 0.745, 11.365], [5.113, 10.287, 10.241], [0.422, 7.996, 5.078], [2.5, 0.53, 10.144], [6.475, 5.987, 10.817], [5.326, 6.337, 9.748], [3.931, 3.467, 6.988], [6.352, 2.299, 7.088], [4.395, 0.877, 6.177], [0.125, 0.099, 5.02], [2.744, 9.601, 5.227], [3.764, 4.085, 17.662], [1.92, 10.34, 11.485], [9.46, 7.758, 5.808], [0.028, 7.741, 11.979], [7.792, 2.586, 6.434], [8.871, 6.288, 5.588], [8.048, 6.464, 12.807], [7.313, 3.977, 12.399], [5.516, 5.612, 13.371], [8.246, 1.367, 5.445], [5.376, 9.24, 13.692], [8.867, 2.793, 7.646], [4.77, 1.943, 11.757], [2.251, 5.004, 8.519], [7.91, 5.144, 7.969], [0.872, 6.391, 11.961], [3.472, 9.816, 8.0], [10.165, 9.168, 9.551], [0.439, 0.723, 20.131], [1.34, 6.185, 16.078], [1.565, 9.517, 23.977], [5.901, 1.315, 19.619], [3.19, 6.581, 20.062], [10.291, 0.264, 16.183], [8.072, 9.477, 20.37], [6.808, 6.018, 23.979], [4.694, 9.419, 18.554], [6.695, 8.306, 13.892], [1.88, 7.766, 22.16], [9.623, 9.521, 23.927], [9.619, 6.026, 23.934], [7.527, 10.471, 15.383], [0.628, 2.778, 20.122], [5.66, 0.769, 23.548], [4.41, 4.276, 21.967], [8.252, 6.022, 22.458], [7.65, 1.799, 17.448], [8.336, 7.725, 19.358], [4.41, 0.769, 21.962], [7.135, 4.271, 22.164], [10.443, 5.894, 17.495], [7.134, 0.77, 22.163], [6.334, 7.186, 19.172], [4.366, 6.029, 23.925], [8.194, 5.786, 20.334], [9.306, 4.231, 17.815], [5.664, 4.27, 23.551], [4.032, 0.673, 19.614], [7.134, 7.77, 22.166], [8.931, 9.377, 16.15], [1.883, 0.769, 22.16], [9.662, 0.77, 21.973], [9.622, 2.52, 23.928], [6.808, 9.52, 23.98], [1.88, 4.272, 22.154], [2.998, 9.518, 22.444], [4.367, 9.521, 23.917], [7.675, 0.644, 19.103], [2.155, 3.082, 18.641], [0.417, 0.768, 23.555], [9.661, 4.272, 21.975], [5.659, 7.77, 23.552], [2.011, 0.816, 18.92], [0.418, 4.269, 23.555], [1.594, 7.738, 17.809], [0.415, 7.767, 23.558], [3.082, 9.357, 20.406], [1.564, 6.015, 23.978], [0.323, 9.256, 19.999], [1.564, 2.522, 23.971], [8.727, 2.681, 15.242], [7.777, 9.429, 17.919], [9.716, 2.175, 16.871], [3.0, 6.02, 22.446], [8.25, 9.52, 22.456], [4.367, 2.521, 23.916], [9.69, 4.199, 19.892], [6.808, 2.52, 23.975], [3.939, 1.764, 17.704], [3.365, 2.544, 20.293], [8.252, 2.52, 22.454], [1.4, 7.688, 19.831], [2.999, 2.522, 22.442], [5.457, 3.074, 16.34], [8.328, 2.707, 20.278], [9.662, 7.767, 21.974], [10.227, 6.657, 19.453], [4.634, 7.943, 19.891], [6.972, 1.874, 15.495], [4.409, 7.768, 21.964], [2.495, 10.451, 16.211], [9.166, 8.285, 14.481], [3.535, 4.965, 14.763], [5.903, 4.118, 19.639], [4.822, 2.213, 13.102], [1.15, 4.85, 18.79], [1.301, 2.672, 13.228], [4.433, 2.96, 17.191], [2.204, 7.066, 16.727], [9.677, 0.993, 18.682], [4.8, 9.805, 15.063], [1.155, 2.671, 16.933], [5.918, 7.875, 16.516], [9.01, 7.364, 17.344], [3.457, 7.264, 16.355], [5.91, 2.215, 13.833], [2.426, 1.913, 13.196], [3.57, 2.46, 13.714]]}, "structure_after_r2SCAN": {"cell_angstrom": [10.5, 10.5, 29.0], "elements": "O O O O Si Si O Si Si Si Si O O Si O O O O Si O O O Si O O O Si Si O Si Si Si Si O O O O Si O O O Si O Si O O O O Si O O O O O O Si Si O Si O O O O O Si O O O O Si O O Hf O O O O O O O O O O O O O O Hf O Hf O Hf O O Hf O O O O O Hf Hf O Hf O O O O O Hf O Hf Hf Hf O Hf O Hf O Hf O O O O O O Hf Hf Hf O Hf O O O Hf Hf Hf O O O O Hf Hf O Ra O Ra Ra B O O B B O O O Ra O O O B O", "tags": "111001101011111101001001001001000101011101111011100000110100111010100101112111121122211222112212121121212222222112221212121211122212112121121112111111111111111111", "positions_angstrom": [[1.328, 3.591, 10.747], [8.523, 9.028, 11.953], [0.281, 5.074, 12.638], [1.158, 9.436, 7.098], [10.282, 9.322, 7.904], [6.822, 5.572, 12.341], [2.505, 0.667, 12.818], [3.871, 9.848, 6.412], [0.486, 3.523, 12.152], [7.702, 5.45, 6.363], [3.857, 0.235, 9.3], [4.188, 7.019, 10.67], [1.144, 6.18, 10.395], [8.247, 8.056, 13.298], [2.563, 8.888, 11.421], [9.603, 2.714, 12.002], [6.388, 6.367, 6.164], [0.366, 10.338, 11.672], [8.786, 3.986, 8.757], [4.925, 8.612, 6.242], [10.252, 4.545, 8.938], [4.45, 1.598, 8.734], [5.206, 7.167, 6.925], [7.295, 1.481, 11.28], [5.641, 7.363, 8.49], [8.546, 9.056, 5.324], [3.476, 7.663, 11.948], [4.771, 2.083, 7.22], [7.656, 3.997, 5.629], [1.157, 4.776, 9.63], [1.164, 9.407, 5.486], [3.706, 4.853, 7.82], [9.131, 0.048, 5.727], [4.791, 4.974, 9.04], [3.899, 6.18, 6.885], [8.044, 3.543, 10.049], [9.299, 10.493, 7.357], [8.052, 2.904, 11.513], [6.007, 10.242, 12.655], [4.35, 8.23, 13.141], [9.624, 7.906, 7.443], [9.97, 9.062, 11.192], [2.411, 6.602, 12.638], [5.843, 0.775, 11.469], [5.097, 10.371, 10.314], [0.422, 7.996, 5.078], [2.498, 0.553, 10.136], [6.574, 5.995, 10.746], [5.355, 6.341, 9.754], [3.931, 3.467, 6.988], [6.352, 2.299, 7.088], [4.395, 0.877, 6.177], [0.125, 0.099, 5.02], [2.744, 9.601, 5.227], [4.122, 4.246, 17.861], [1.966, 10.372, 11.504], [9.46, 7.758, 5.808], [0.086, 7.76, 11.982], [7.792, 2.586, 6.434], [8.871, 6.288, 5.588], [8.1, 6.513, 12.804], [7.367, 4.02, 12.423], [5.524, 5.668, 13.226], [8.246, 1.367, 5.445], [5.462, 9.237, 13.756], [8.867, 2.793, 7.646], [4.838, 1.946, 12.027], [2.251, 5.004, 8.519], [7.91, 5.144, 7.969], [0.929, 6.41, 11.964], [3.472, 9.816, 8.0], [10.166, 9.177, 9.556], [0.87, 0.902, 20.366], [1.629, 6.271, 16.259], [2.057, 9.665, 24.215], [6.349, 1.426, 19.837], [3.608, 6.739, 20.295], [10.544, 0.314, 16.335], [8.556, 9.6, 20.585], [7.3, 6.167, 24.217], [5.047, 9.548, 18.706], [6.787, 8.32, 14.0], [2.372, 7.915, 22.398], [10.115, 9.67, 24.165], [10.111, 6.174, 24.172], [7.708, 10.512, 15.622], [1.08, 2.936, 20.405], [6.152, 0.917, 23.786], [4.902, 4.424, 22.205], [8.744, 6.17, 22.695], [8.034, 1.842, 17.63], [8.669, 7.866, 19.492], [4.902, 0.917, 22.2], [7.627, 4.419, 22.402], [10.773, 6.017, 17.699], [7.626, 0.918, 22.401], [6.709, 7.311, 19.387], [4.858, 6.177, 24.163], [8.636, 5.905, 20.566], [9.683, 4.312, 18.042], [6.156, 4.419, 23.789], [4.472, 0.838, 19.813], [7.626, 7.919, 22.404], [9.187, 9.434, 16.255], [2.375, 0.917, 22.398], [10.154, 0.919, 22.211], [10.114, 2.668, 24.166], [7.301, 9.669, 24.217], [2.372, 4.421, 22.392], [3.49, 9.666, 22.681], [4.859, 9.67, 24.154], [8.124, 0.77, 19.326], [2.559, 3.213, 18.856], [0.909, 0.917, 23.792], [10.153, 4.421, 22.212], [6.151, 7.918, 23.79], [2.442, 0.998, 19.172], [0.91, 4.418, 23.793], [1.961, 7.796, 18.017], [0.907, 7.916, 23.796], [3.615, 9.558, 20.669], [2.056, 6.164, 24.216], [0.908, 9.429, 20.307], [2.056, 2.671, 24.209], [9.036, 2.731, 15.409], [8.222, 9.55, 18.136], [10.064, 2.244, 17.048], [3.492, 6.168, 22.684], [8.742, 9.669, 22.694], [4.859, 2.669, 24.154], [10.106, 4.316, 20.114], [7.3, 2.668, 24.213], [4.356, 1.934, 17.914], [3.823, 2.706, 20.511], [8.744, 2.668, 22.692], [1.775, 7.77, 20.045], [3.491, 2.67, 22.679], [5.901, 3.269, 16.61], [8.779, 2.804, 20.518], [10.154, 7.916, 22.211], [10.563, 6.886, 19.606], [5.027, 8.111, 20.109], [7.272, 1.962, 15.697], [4.901, 7.917, 22.202], [2.827, 10.535, 16.518], [9.262, 8.337, 14.541], [3.718, 5.047, 14.838], [6.362, 4.256, 19.861], [4.911, 2.136, 13.399], [1.483, 4.996, 19.04], [1.482, 2.817, 13.225], [4.836, 3.142, 17.416], [2.521, 7.153, 16.886], [10.117, 1.15, 18.903], [4.921, 9.852, 15.107], [1.502, 2.748, 17.19], [6.186, 8.074, 16.684], [9.299, 7.426, 17.465], [3.734, 7.386, 16.445], [6.02, 2.176, 14.112], [2.521, 1.938, 13.289], [3.641, 2.332, 14.012]]}, "run_times": ["melt and quench of 2 cells with the learned potential PET-MAD, 64 runs (162 atoms): 3,363 to 5,382 s each on 4 vCPUs (AMD EPYC).", "r²SCAN relaxation, 128 runs (162 atoms): 277 to 1,927 s each on 16 vCPUs (AMD EPYC, Intel Xeon).", "HSE06 single point, 4 runs (162 atoms): 402 to 919 s each on 16 vCPUs (AMD EPYC, Intel Xeon)."]}